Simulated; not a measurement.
{"material": "amorphous SiO₂/largely crystalline HfO₂ with an oxide layer of Tb", "family": "dipole layers between amorphous silica and largely crystalline hafnia", "design": {"dopant": "Tb", "codopant": null, "share": 50}, "added_cations_1e14_per_cm2": {"Tb": 7.26}, "method": "Learned potentials made this structure. NEP89 quenched the two films, and PET-MAD relaxed them, and then, with every mass set to 25 u, melted the middle of the stack at 5000 K, held it at 3200 K for 4.5 ps, cooled it to 1400 K in 9 ps and then to 100 K, and relaxed it. r²SCAN in our DFT code at 500 eV (PAW, Γ point, dipole correction) then relaxed it for up to 12 steps, towards 0.12 eV/Å. Atoms tagged 0 stayed where the potentials put them, and those tagged 2 moved as one body. The undoped stacks' and crystalline oxides' values were calculated beforehand in our DFT code, with the same PAW files. A threshold shift is the vacuum step of a blank, which is the same stack with a layer of HfO₂, less this stack's. The learned potential is poor for open 4f shells, so it melted Y in place of Tb, and only the DFT relaxation tells the two apart. There Tb is trivalent, with its 4f electrons held in the core, so their levels are left out of the gap.", "check_against_measurements": "This method missed its check: for six elements, differences between mean shifts were 0.32 V off, where 0.25 was allowed and predicting no change gives 0.44. That supports a large change's direction, and not its size. The other quantities are unchecked. No measured shift was compared for Tb.", "limits": "There is no silicon channel, gate metal or fixed charge, and the layer was put at the interface by hand. The potentials have no explicit long-range electrostatics. PET-MAD's energies favour large dipoles more than r²SCAN's do, so it probably exaggerates differences between layers. The slab's free faces can set its gap. The melt's height is fixed by an assumed volume for each oxide, which the added thickness mostly repeats.", "note": "This is one small glass. Its step scatters from glass to glass by 0.6 to 1.2 V, depending on the layer, so only the mean of many is a prediction. A state's shares are as our DFT code divides it among the atoms, and another division would give other shares.", "caution": "Some of these results are doubtful; see the notes after them.", "zero_of_the_shifts": "The blank only adds HfO₂ to HfO₂, which should shift nothing, yet its vacuum step lies 0.26 ± 0.05 V from that of the stack with no layer, for an unknown cause. So the zero of these shifts is unsure by about that much, and those from the blank were mostly more negative than the measured ones.", "threshold_shift_of_all_cells_V": {"mean": -0.387, "standard_error": 0.08, "cells": 128, "mean_from_the_stack_with_no_layer": -0.123}, "r2SCAN": {"vacuum_step_hafnia_less_silica_eV": -1.94, "slab_gap_eV": 4.136, "highest_filled_state_shares": {"O": 0.94, "Si": 0.01, "Hf": 0.03, "Tb": 0.02}, "lowest_empty_state_shares": {"O": 0.42, "Si": 0.0, "Hf": 0.58, "Tb": 0.01}, "threshold_shift_V": 0.295, "largest_force_left_eV_per_angstrom": 0.097, "dopants": {"Tb": {"effective_coordination_number": 5.21, "oxygen_bond_angstrom": 2.294, "share_of_its_oxygens_on_Si": 0.57, "share_of_its_oxygens_on_Hf": 0.4}}, "Si_O_Si_bridges": 40, "oxygens_on_one_Si": 16, "O_O_bonds": 0}, "structure_from_the_learned_potentials": {"cell_angstrom": [10.5, 10.5, 29.0], "elements": "O Si Si O O Si Si O O Si O O Si O O O O O Si O O O O O O O O O Si O O Si O O O Si Si O O O Si O O O Si O O Si O O Si Si Si O Si O O O O Si O O Si Si Si O Si Si O O O O O O Hf O Hf Hf O O O O Hf Hf O Hf O O O O O O Hf Hf O O Hf Hf O O Hf O O Hf Hf O O O O Hf Hf O O Hf O O Hf O O O O O Hf O O Hf O Hf O Hf O O O O Hf O O O Hf O O O O Hf Tb O Tb O O O Tb Tb O Tb Tb Tb Tb O O O O O O O", "tags": "01110100000101101000111101010101000000001111011110100011100101011101100111221122212122111222121122112212222111121121112212121211122222121122112111111111111111111111", "positions_angstrom": [[0.079, 10.281, 7.544], [3.371, 3.637, 14.207], [5.764, 5.768, 10.059], [0.73, 3.623, 9.697], [1.404, 2.57, 7.341], [7.14, 3.058, 8.982], [5.028, 10.358, 6.909], [2.867, 2.865, 5.23], [10.083, 4.404, 7.564], [9.795, 4.608, 5.953], [2.537, 8.238, 8.313], [6.39, 1.774, 9.655], [1.362, 2.436, 5.719], [7.815, 7.905, 11.488], [4.21, 0.741, 10.674], [9.0, 10.304, 5.385], [6.405, 7.223, 9.506], [5.268, 10.115, 8.488], [1.043, 3.939, 8.14], [8.203, 4.44, 5.602], [8.464, 9.144, 9.021], [1.196, 6.977, 12.657], [9.87, 2.385, 11.684], [0.896, 8.562, 10.369], [4.459, 1.349, 6.605], [9.298, 10.336, 12.537], [0.972, 0.906, 5.329], [3.366, 8.039, 11.619], [0.024, 10.211, 5.907], [8.691, 2.973, 9.386], [4.045, 9.175, 6.376], [6.145, 0.359, 14.181], [6.815, 3.069, 7.385], [0.403, 8.743, 5.386], [2.076, 5.134, 7.746], [9.358, 0.05, 8.597], [3.682, 5.298, 7.968], [0.218, 3.483, 5.192], [10.279, 6.094, 5.503], [7.656, 1.917, 5.266], [1.887, 7.515, 11.284], [2.549, 5.011, 13.905], [7.152, 5.673, 18.255], [9.27, 4.882, 11.14], [0.621, 7.326, 6.126], [4.271, 5.487, 9.463], [2.476, 2.43, 14.835], [5.516, 0.422, 9.866], [6.349, 9.668, 10.616], [2.228, 7.192, 5.915], [9.082, 9.655, 14.032], [4.264, 2.882, 6.076], [7.805, 0.562, 6.13], [8.265, 0.832, 7.676], [10.259, 0.788, 11.606], [5.695, 5.866, 11.678], [6.605, 4.438, 9.66], [6.435, 10.212, 6.126], [4.238, 3.925, 7.334], [1.339, 6.06, 14.038], [4.31, 6.599, 7.214], [1.275, 0.602, 12.076], [3.308, 7.849, 6.924], [9.774, 3.513, 10.5], [1.201, 7.648, 9.005], [9.938, 0.536, 9.993], [7.058, 3.302, 5.814], [7.401, 8.47, 10.039], [1.704, 6.426, 10.024], [5.545, 3.432, 5.197], [0.199, 7.421, 7.71], [4.782, 4.157, 14.929], [9.775, 7.328, 20.166], [2.232, 10.201, 16.786], [4.202, 3.847, 22.282], [0.32, 3.85, 23.756], [0.557, 9.048, 19.709], [0.666, 5.636, 19.501], [5.618, 5.602, 21.799], [3.088, 5.596, 21.994], [2.762, 0.345, 23.805], [7.397, 2.088, 18.165], [6.866, 2.096, 23.382], [8.346, 7.448, 18.533], [8.339, 5.597, 21.994], [6.867, 9.095, 23.383], [7.663, 7.436, 16.473], [4.98, 10.082, 13.288], [6.999, 0.358, 20.004], [8.011, 7.345, 23.806], [5.571, 3.85, 23.754], [5.615, 2.1, 21.797], [3.229, 3.828, 18.514], [1.617, 9.094, 23.384], [4.54, 2.137, 18.199], [9.774, 3.84, 19.86], [1.617, 5.596, 23.385], [4.204, 7.347, 22.284], [1.773, 3.837, 19.95], [7.308, 5.538, 14.016], [1.617, 2.096, 23.382], [0.321, 0.349, 23.756], [4.436, 0.291, 20.111], [9.454, 3.847, 22.282], [9.453, 7.348, 22.283], [0.32, 7.351, 23.758], [0.366, 2.1, 21.799], [8.262, 4.393, 16.378], [2.034, 2.194, 17.965], [5.695, 9.102, 19.731], [5.705, 5.671, 19.698], [3.089, 9.096, 21.994], [6.932, 3.878, 19.875], [8.338, 3.928, 18.313], [8.012, 0.345, 23.805], [9.672, 9.129, 18.25], [0.645, 2.102, 19.592], [6.982, 7.463, 19.961], [2.762, 7.343, 23.807], [3.088, 2.098, 21.993], [4.899, 7.379, 15.877], [8.338, 9.097, 21.994], [8.475, 0.393, 18.589], [2.763, 3.846, 23.808], [1.677, 7.535, 19.097], [9.452, 0.347, 22.281], [6.489, 1.808, 13.627], [5.929, 2.114, 19.695], [9.739, 0.439, 20.17], [4.202, 0.347, 22.282], [5.57, 0.351, 23.755], [0.368, 5.601, 21.8], [8.339, 2.098, 21.992], [5.57, 7.35, 23.758], [3.312, 0.444, 18.252], [0.367, 9.1, 21.798], [1.752, 0.222, 19.586], [4.438, 3.915, 20.158], [6.867, 5.596, 23.384], [5.617, 9.1, 21.8], [9.963, 1.777, 17.932], [4.541, 5.397, 17.944], [8.013, 3.846, 23.807], [6.062, 8.884, 16.401], [3.287, 0.99, 12.517], [9.737, 5.894, 18.046], [0.931, 1.228, 16.062], [7.144, 9.281, 18.11], [7.382, 9.712, 14.294], [5.614, 0.197, 15.727], [6.092, 3.897, 13.058], [9.479, 6.239, 15.771], [10.388, 5.327, 14.055], [5.4, 8.19, 12.168], [2.952, 7.124, 17.171], [8.893, 6.36, 12.602], [6.243, 5.493, 16.061], [1.919, 5.269, 17.888], [9.362, 8.049, 14.125], [4.572, 9.165, 17.944], [9.858, 0.063, 15.126], [3.966, 3.082, 12.781], [4.494, 7.358, 20.148], [1.454, 6.846, 15.469]]}, "structure_after_r2SCAN": {"cell_angstrom": [10.5, 10.5, 29.0], "elements": "O Si Si O O Si Si O O Si O O Si O O O O O Si O O O O O O O O O Si O O Si O O O Si Si O O O Si O O O Si O O Si O O Si Si Si O Si O O O O Si O O Si Si Si O Si Si O O O O O O Hf O Hf Hf O O O O Hf Hf O Hf O O O O O O Hf Hf O O Hf Hf O O Hf O O Hf Hf O O O O Hf Hf O O Hf O O Hf O O O O O Hf O O Hf O Hf O Hf O O O O Hf O O O Hf O O O O Hf Tb O Tb O O O Tb Tb O Tb Tb Tb Tb O O O O O O O", "tags": "01110100000101101000111101010101000000001111011110100011100101011101100111221122212122111222121122112212222111121121112212121211122222121122112111111111111111111111", "positions_angstrom": [[0.079, 10.281, 7.544], [3.637, 3.963, 13.81], [5.734, 5.888, 10.01], [0.707, 3.677, 9.702], [1.404, 2.57, 7.341], [7.082, 3.088, 8.993], [5.028, 10.358, 6.909], [2.867, 2.865, 5.23], [10.083, 4.404, 7.564], [9.795, 4.608, 5.953], [2.537, 8.238, 8.313], [6.371, 1.788, 9.658], [1.362, 2.436, 5.719], [7.707, 7.995, 11.493], [4.078, 0.861, 10.495], [9.0, 10.304, 5.385], [6.454, 7.254, 9.384], [5.268, 10.115, 8.488], [1.043, 3.939, 8.14], [8.203, 4.44, 5.602], [8.446, 9.208, 9.101], [1.166, 7.209, 12.521], [9.845, 2.501, 11.656], [0.932, 8.692, 10.292], [4.459, 1.349, 6.605], [9.261, 10.464, 12.359], [0.972, 0.906, 5.329], [3.434, 8.177, 11.63], [0.024, 10.211, 5.907], [8.639, 3.029, 9.366], [4.045, 9.175, 6.376], [6.249, 0.736, 13.91], [6.815, 3.069, 7.385], [0.403, 8.743, 5.386], [2.076, 5.134, 7.746], [9.358, 0.05, 8.597], [3.682, 5.298, 7.968], [0.218, 3.483, 5.192], [10.279, 6.094, 5.503], [7.656, 1.917, 5.266], [1.974, 7.701, 11.203], [2.806, 5.359, 13.602], [7.25, 6.108, 17.867], [9.167, 4.946, 11.068], [0.621, 7.326, 6.126], [4.251, 5.526, 9.453], [2.686, 2.78, 14.423], [5.448, 0.456, 9.85], [6.238, 9.718, 10.65], [2.228, 7.192, 5.915], [9.093, 9.89, 13.876], [4.264, 2.882, 6.076], [7.805, 0.562, 6.13], [8.265, 0.832, 7.676], [10.275, 0.926, 11.524], [5.63, 6.075, 11.606], [6.532, 4.448, 9.766], [6.435, 10.212, 6.126], [4.238, 3.925, 7.334], [1.51, 6.272, 13.839], [4.31, 6.599, 7.214], [1.25, 0.767, 12.125], [3.308, 7.849, 6.924], [9.728, 3.588, 10.45], [1.192, 7.695, 8.98], [10.009, 0.658, 9.919], [7.058, 3.302, 5.814], [7.29, 8.553, 10.044], [1.71, 6.52, 10.033], [5.545, 3.432, 5.197], [0.199, 7.421, 7.71], [5.041, 4.442, 14.538], [9.865, 7.799, 19.721], [2.3, 10.658, 16.295], [4.288, 4.311, 21.808], [0.406, 4.314, 23.283], [0.634, 9.515, 19.242], [0.77, 6.084, 19.087], [5.704, 6.066, 21.326], [3.174, 6.061, 21.52], [2.848, 0.81, 23.331], [7.485, 2.542, 17.743], [6.952, 2.56, 22.909], [8.42, 7.897, 18.129], [8.426, 6.062, 21.521], [6.953, 9.56, 22.909], [7.74, 7.826, 16.109], [5.019, 10.459, 13.146], [7.085, 0.799, 19.536], [8.098, 7.81, 23.333], [5.657, 4.314, 23.281], [5.701, 2.564, 21.323], [3.306, 4.275, 18.038], [1.703, 9.559, 22.91], [4.628, 2.595, 17.723], [9.871, 4.27, 19.466], [1.703, 6.06, 22.911], [4.29, 7.812, 21.81], [1.869, 4.258, 19.492], [7.55, 5.882, 13.684], [1.703, 2.56, 22.909], [0.407, 0.814, 23.282], [4.517, 0.737, 19.603], [9.54, 4.311, 21.809], [9.539, 7.813, 21.809], [0.406, 7.816, 23.285], [0.452, 2.565, 21.325], [8.356, 4.764, 16.027], [2.122, 2.641, 17.479], [5.763, 9.547, 19.25], [5.773, 6.122, 19.238], [3.175, 9.56, 21.521], [6.993, 4.314, 19.468], [8.422, 4.371, 17.955], [8.098, 0.81, 23.331], [9.752, 9.565, 17.803], [0.738, 2.539, 19.123], [7.048, 7.92, 19.54], [2.848, 7.808, 23.333], [3.174, 2.563, 21.52], [5.133, 7.856, 15.027], [8.425, 9.562, 21.521], [8.553, 0.837, 18.105], [2.849, 4.31, 23.334], [1.753, 7.996, 18.649], [9.538, 0.812, 21.808], [6.78, 2.066, 13.259], [6.011, 2.546, 19.219], [9.82, 0.894, 19.692], [4.288, 0.812, 21.808], [5.656, 0.816, 23.282], [0.454, 6.066, 21.326], [8.425, 2.562, 21.519], [5.656, 7.814, 23.284], [3.404, 0.9, 17.733], [0.453, 9.564, 21.325], [1.846, 0.665, 19.079], [4.506, 4.393, 19.675], [6.953, 6.06, 22.91], [5.703, 9.564, 21.326], [10.059, 2.224, 17.475], [4.626, 5.891, 17.441], [8.099, 4.31, 23.333], [6.21, 9.288, 15.928], [3.316, 1.29, 12.38], [9.814, 6.297, 17.693], [0.957, 1.665, 15.583], [7.228, 9.705, 17.682], [7.375, 9.926, 14.086], [5.823, 0.712, 15.491], [6.427, 4.152, 12.634], [9.597, 6.566, 15.464], [10.609, 5.462, 13.908], [5.432, 8.228, 12.501], [3.085, 7.582, 16.808], [9.185, 6.65, 12.333], [6.387, 5.874, 15.615], [2.005, 5.729, 17.489], [9.468, 8.322, 13.978], [4.637, 9.513, 17.436], [9.773, 0.379, 14.953], [4.222, 3.365, 12.411], [4.554, 7.81, 19.668], [1.621, 7.172, 15.184]]}, "notes_on_the_results": {"known_limit": "Where our DFT code holds a lanthanide's 4f shell in the core, it uses pslibrary's PAW files with an added f projector. That projector was set by agreement with VASP, so a repeat in VASP isn't wholly independent. "}, "run_times": ["melt and quench of 2 cells with the learned potential PET-MAD, 64 runs (164 atoms): 2,140 to 5,360 s each on 4 vCPUs (AMD EPYC, Intel Xeon).", "r²SCAN relaxation in our DFT code, 128 runs (164 atoms): 125 to 1,209 s each on 16 vCPUs (AMD EPYC, Intel Xeon).", "HSE06 single point in our DFT code, 4 runs (164 atoms): 485 to 1,834 s each on 16 vCPUs (AMD EPYC, Intel Xeon)."]}